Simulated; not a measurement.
{"formula": "Na4SeO5", "space_group": "I4", "property": "band gap", "method": {"name": "HSE06, without phonons or spin–orbit coupling, but for the values that name the coupling", "program": "dft", "known_error": "In our tests on 150 semiconductors to which it gave 1 to 4 eV, HSE06 missed the measured gap by 0.3 eV on average, and was up to about 1 eV too narrow in ionic ones."}, "notes": ["Coordinates of k are in the reciprocal axes of the conventional cell."], "caution": "The crystal's structure or ground state is in some doubt; see the notes after the results.", "values": {"band_gap_eV": 3.35, "gap_type": "indirect", "valence_top_at": "zone-boundary point k = (1, 0, 0)", "conduction_bottom_at": "Γ", "least_direct_gap_eV": 3.58, "least_direct_gap_at": "Γ", "band_gap_with_spin_orbit_eV": 3.35}, "structure": {"cell": {"a": 7.067, "c": 4.869}, "sites": [["Na", "8c", 0.0977, 0.2962, 0], ["Se", "2a", 0, 0, 0.4555], ["O", "2a", 0, 0, 0.1072], ["O", "8c", 0.0728, 0.2373, 0.5207]], "relaxed_in": "r²SCAN", "starting_structure": "a calculated one from the Alexandria database"}, "ground_state": {"method": "r²SCAN", "program": "dft", "energy_above_hull_meV_per_atom": 10, "band_gap_eV": 2.08, "magnetic_order": "none"}, "notes_on_the_results": {"notes": ["Spin–orbit coupling doesn't change the gap in r²SCAN on this structure, and so is taken not to change HSE06's.", "The remaining notes are on the crystal's structure and ground state.", "The crystal lies 10 meV per atom above another structure of this formula, one from the Materials Project in space group P-1."]}, "run_times": {"this_property": ["HSE06 single point with band energies (10 atoms, 5×5×5 k-mesh, bands at 4 k-points): 42 s on 16 vCPUs (Intel Xeon).", "r²SCAN+SOC single point with band energies (10 atoms, 96 k-points, with a search for the band edges over many further k-points): 19 s on 16 vCPUs (Intel Xeon).", "Together these used 16 vCPU-minutes.", "Of these, the runs added for a study of the band edges with spin–orbit coupling (methods run: r²SCAN+SOC) used 5.1 vCPU-minutes.", "A calculation may also rest on runs that weren't added for it."]}}